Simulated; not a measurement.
{"defect": "a vacancy of Ti", "place": "in the electrode's outer plane at interface 1", "stack": "monoclinic HfO₂(001) between TiN(111) electrodes", "series": ["The electrode's outermost Ti site at interface 1, in a stack of monoclinic HfO₂(001) between TiN(111) electrodes, by what takes it", "A vacancy of Ti, in a stack of monoclinic HfO₂(001) between TiN(111) electrodes, by its depth"], "model": "The clean cell has 356 atoms and an area of 159 Å², with sides of 15.3 and 10.4 Å. It repeats the electrode and the oxide with no vacuum, so it's a shorted capacitor with two interfaces, whose outer planes of metal are 18.3 Å apart. The electrode is 7 atomic planes of rock-salt TiN(111), ending in Ti. It's strained by +2.5% and 0.0% in the plane, to fit the oxide, which has r²SCAN's lattice. The oxide has its exact formula, with no further oxygen for the electrode. From interface 1 to 2, its planes of 12 cations have 12, 24, 24, 24, 24, 24 and 12 O atoms before, between and after them. The learned potential PET-MAD annealed its faces from 2200 K, with springs that kept the electrode whole and the layers from mixing. r²SCAN took the lowest of 3 such stacks, tried 28 local disturbances on it (none of the last round lowered it by over 0.06 eV), and relaxed its atoms and period. It is one model, and a real interface has many structures.", "method": "Plane-wave PAW DFT, with waves that fade out about a cutoff of 510 eV and end at 561, a shifted 2×2×1 k-mesh and 0.2 eV of Gaussian smearing, extrapolated to none. The meta-GGA r²SCAN relaxed all the atoms. The screened hybrid HSE06, the meta-GGA LAK and the GGA PBEsol are single points on its structures. Each functional's last run had a search for lower electronic states, and a free spin unless a note says otherwise. A hybrid gives the oxide the widest gap of these, and is the least suited to the metal. The learned potential PET-MAD relaxed 30 starts at this site. r²SCAN relaxed 3 of the resulting forms. Before r²SCAN's lowest form was chosen, another learned potential relaxed 64 distortions of the best so far, which gave no new form to try. The lattice is the clean stack's. Every formation energy includes r²SCAN's step to a 4×4×1 mesh, which is +0.03 eV. The oxide's band edges are its bulk's in the same functional, lined up by the potential at its inner atoms. The cell is neutral, so any charge on the defect comes from the electrodes, whose Fermi level sets it. Every value is for this cell's 6.3 × 10¹³ defects per cm², with no correction to a lone defect. Inside the oxide that density favours smaller charges, lowers a positive defect's levels and raises a negative one's. No value has vibrations or temperature.", "known_errors": "Against 10 measured barriers for electrons, in stacks with stoichiometric interfaces, HSE06 was 1.34 eV off on average (42% of their size), mostly too low. That failed our check, as it did no better between like cases than predicting no change. Against 8 measured barriers for electrons, in stacks with oxidised interfaces, HSE06 was 0.80 eV off on average (25% of their size), mostly too low. That failed our check, as it did no better between like cases than predicting no change. A defect's shift of the barrier had the measured sign in 9 of 9 cases in HSE06, as a median over sites, though 7 of those medians were under 0.1 eV. No formation energy or size of a shift was checked. Where this model's barriers differ from a real gate's, a defect inside the oxide can take another charge there, and its energy differs by about its charge times that. In r²SCAN, doubling the cell's area (at one k-point) lowered the formation energies of charged defects inside the oxide by 0.07 to 0.21 eV in HfO₂ (four cases, averaging 3.5% of their mean size) and by 0.4 to 0.5 eV in SiO₂ (three, 23%). It moved two in amorphous Al₂O₃ by −0.1 and +0.7 eV, the second of which had rebuilt the small cell's glass, and two at an interface by up to 0.06 eV. A harder search, from other random starts, agreed within 0.02 eV in 22 of 23 sampled cases, and lowered one O vacancy in a glass by 1.4 eV (23%). Both used only PET-MAD. Further starts from another learned potential lowered 5 of 50 cases by over 0.1 eV, by a median of 0.4 eV (19%) and up to 4.8, and the method says whether this case had those. No search annealed, so a lower form can still be missed, above all in a glass.", "notes": ["In r²SCAN Hf162 has left its own site and taken the Ti's, so the values include that move, and the vacancy is no longer at the place given.", "In PBEsol the oxide's inner atoms hold a little charge at the Fermi level, in the tails of the electrode's states or in states of their own.", "HSE06 gave no result. It ran out of memory or crashed, on the largest machine too."], "conventions": "A formation energy exchanges atoms with hcp Ti. A solid element has its r²SCAN structure and no spin, and a hybrid's energy for a metal is a doubtful zero. Edges and peaks count from the Fermi level, and the near atoms' places from the defect, with z rising through the oxide from interface 1 to 2. The barrier runs from the Fermi level to the oxide's conduction edge. The bands' shift fades towards a far electrode because the two are shorted. The barrier's shift follows that of the bands back to the nearer interface, and a positive one raises the electrode's effective work function.", "the_site_in_the_clean_stack_in_r²SCAN": [{"atom": "Ti139", "bonds_angstrom": ["N 2.03", "N 2.03", "O 2.10", "N 2.10", "Hf 2.96"], "bader_charge": 1.13}], "formation_energy_eV": {"LAK": 1.64, "r²SCAN": 2.05, "PBEsol": 2.18}, "electron_barrier_of_the_clean_interface_eV": {"LAK": 0.58, "r²SCAN": 0.5, "PBEsol": 0.34}, "shift_of_that_barrier_eV": {"LAK": 0.26, "r²SCAN": 0.25, "PBEsol": 0.23}, "agreement_of_the_functionals": {"formation_energy": "the same sign in all, with a spread of 0.54 eV, or 28% of its mean size", "shift_of_the_barrier": "the same sign in all, with a spread of 0.03 eV, or 12% of its mean size"}, "relaxed_structure": {"r²SCAN": {"bonds_angstrom": {"N118": {"Ti138": 2.09, "Ti123": 2.1, "Ti100": 2.12, "Ti96": 2.16, "Hf162": 2.18, "Ti81": 2.19}, "N119": {"Ti140": 2.09, "Ti136": 2.12, "Ti98": 2.12, "Ti100": 2.17, "Ti97": 2.17, "Hf162": 2.22}, "O141": {"Hf153": 2.05, "Ti140": 2.08, "Hf162": 2.15, "Ti123": 2.28}, "N114": {"Ti134": 2.01, "Ti97": 2.08, "Ti135": 2.11, "Ti92": 2.14, "Ti96": 2.17, "Hf162": 2.2}, "Hf162": {"O141": 2.15, "O150": 2.17, "N118": 2.18, "N114": 2.2, "N119": 2.22}}, "distances_across_the_vacancy_angstrom": {"O141–Hf162": {"now": 2.15, "clean": 2.85}, "N119–O141": {"now": 2.89, "clean": 2.93}, "N118–O141": {"now": 2.97, "clean": 3.01}, "N119–N114": {"now": 3.02, "clean": 3.02}, "N118–N114": {"now": 3.05, "clean": 3.07}, "N118–N119": {"now": 3.0, "clean": 3.08}}, "new_bonds_between_host_atoms_angstrom": {"N114–Hf162": 2.2, "N118–Hf162": 2.18, "N119–Hf162": 2.22, "Ti138–O150": 2.35, "O141–Hf162": 2.15, "Hf156–O167": 2.27, "Hf156–O186": 2.11}, "broken_bonds_angstrom": {"O144–Hf156": 3.72, "Hf156–O180": 3.59, "Hf162–O167": 3.39, "Hf162–O172": 4.35, "Hf162–O177": 4.21, "Hf162–O186": 4.85}, "largest_move_of_a_host_atom_angstrom": {"within 5 Å": 2.6, "beyond": 0.51}, "near_atoms_angstrom": {"Hf162": [-0.17, -0.09, 0.34], "N118": [1.37, -0.9, -0.97], "N119": [-0.14, 1.7, -0.96], "N114": [-1.68, -0.9, -1.04], "O141": [1.42, 0.94, 1.36], "O150": [-0.41, -1.95, 1.44], "Ti100": [1.41, 0.82, -2.2], "Ti96": [-0.12, -1.77, -2.27], "Ti97": [-1.66, 0.82, -2.22], "Ti140": [1.49, 2.56, 0.04], "Ti123": [2.99, -0.12, 0.11], "Ti138": [1.33, -2.72, 0.06], "Ti136": [-1.62, 2.64, 0.22], "Ti134": [-1.67, -2.67, -0.09], "Ti135": [-3.26, -0.02, 0.03], "N79": [-0.12, -0.03, -3.48], "N103": [2.96, 1.65, -1.04], "Ti98": [-0.11, 3.4, -2.23], "Ti81": [2.94, -1.77, -2.22], "Hf153": [2.39, 1.89, 2.89], "Ti92": [-3.23, -1.78, -2.24]}}}, "other_minima_without_the_electronic_search": {"r²SCAN": [{"eV_higher": 0.25}]}, "electrons": {"LAK": {"oxide_edges_nearest_the_defect_in_the_clean_stack_eV": {"valence": -4.22, "conduction": 0.58}, "bader_charges": {"N118": -1.97, "N119": -1.96, "O141": -1.43, "N114": -1.99, "Hf162": 2.12}, "their_changes_from_the_clean_stack": {"N118": 0.0, "N119": 0.0, "O141": 0.02, "N114": -0.01, "Hf162": -0.09}, "spin_on_the_near_atoms_muB": 0.06, "shift_of_the_oxide's_bands_eV_by_distance_from_that_interface": {"4 Å": 0.17, "7 Å": 0.17, "9 Å": 0.14, "12 Å": 0.09, "14 Å": 0.04}}, "r²SCAN": {"oxide_edges_nearest_the_defect_in_the_clean_stack_eV": {"valence": -4.09, "conduction": 0.5}, "bader_charges": {"N118": -1.9, "N119": -1.89, "O141": -1.41, "N114": -1.92, "Hf162": 2.06}, "their_changes_from_the_clean_stack": {"N118": -0.01, "N119": 0.0, "O141": 0.02, "N114": 0.0, "Hf162": -0.11}, "spin_on_the_near_atoms_muB": 0.03, "shift_of_the_oxide's_bands_eV_by_distance_from_that_interface": {"4 Å": 0.16, "7 Å": 0.16, "9 Å": 0.13, "12 Å": 0.09, "14 Å": 0.04}}, "PBEsol": {"oxide_edges_nearest_the_defect_in_the_clean_stack_eV": {"valence": -3.63, "conduction": 0.34}, "bader_charges": {"N118": -1.79, "N119": -1.79, "O141": -1.35, "N114": -1.81, "Hf162": 1.96}, "their_changes_from_the_clean_stack": {"N118": 0.0, "N119": -0.01, "O141": 0.02, "N114": 0.0, "Hf162": -0.13}, "spin_on_the_near_atoms_muB": 0.0, "shift_of_the_oxide's_bands_eV_by_distance_from_that_interface": {"4 Å": 0.15, "7 Å": 0.15, "9 Å": 0.12, "12 Å": 0.08, "14 Å": 0.04}}}, "run_times": ["search of the defect's forms with the learned potential PET-MAD (355 atoms): 405 s on 16 vCPUs (Intel Xeon).", "relaxation with r²SCAN, 4 runs (355 to 356 atoms): 173 to 5,012 s each on 32 vCPUs (AMD EPYC, AMD EPYC 9755).", "single point with r²SCAN (356 atoms): 2,931 s on 32 vCPUs (AMD EPYC).", "relaxations with a learned potential, and not DFT (355 atoms): 10 s on one shared H100.", "single point with r²SCAN, 2 runs (355 atoms): 110 to 134 s each on one H100.", "single point with r²SCAN (356 atoms): 140 s on one H200.", "relaxation with r²SCAN (356 atoms): 105 s on one H100.", "single point with HSE06 (356 atoms): 3,213 s on one H200.", "single point with HSE06, with no result as it ran out of memory: 2,306 s on one H100.", "run in the DFT code that needed a larger machine (355 atoms): 14,100 s on 60 vCPUs (Intel Xeon).", "single point with LAK (356 atoms): 3,915 s on 32 vCPUs (AMD EPYC).", "single point with LAK (355 atoms): 155 s on one H100.", "single point with PBEsol (356 atoms): 675 s on 32 vCPUs (AMD EPYC).", "single point with PBEsol (355 atoms): 44 s on one H100."]}